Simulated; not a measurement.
{"material": "amorphous Ta₂Zr₂O₉ on GaN", "family": "amorphous insulators on GaN and silicon carbide", "design": {"channel": "GaN", "host": "Zr", "guest": "Ta", "share": 0.5, "nitrogen": 0}, "what": "one cell of amorphous Ta₂Zr₂O₉", "formula": "Ta16Zr16O72", "method": "Quenched from the melt with the learned potential PET-MAD, which also gave the vibrations, and relaxed with its cell in r²SCAN (our DFT code). The gap with vibrations is from one snapshot, so its difference from the gap at rest is noisy. A gap is at Γ. It passes over one filled level for every 20 anions, and up to as many empty ones that are spread over fewer than ten atoms. The optical permittivity is from r²SCAN in VASP.", "check_against_measurements": {"summary": "Barriers for holes were compared with 18 photoemission values from three groups, mostly of simple oxides on GaN. A change of insulator within one group's values was 0.63 eV off, against 1.03 eV for predicting no change, but among the metal oxides alone it was hardly better than predicting no change. Barriers for electrons failed the same check (1.6 eV off, no better than no change), and oxynitrides, the interface's own dipole and the other properties are unchecked.", "properties": {"barrier for holes": {"bar": "missed, with an error in a change of 0.63 eV, where 0.5 was allowed and predicting no change gives 1.03", "least_change_taken_as_resolved": "0.65 eV"}}, "failed": {"barrier for electrons": "an error in a change of 1.63 eV, against a bar of 0.50 and 1.60 for predicting no change"}}, "known_limit": "Against 12 measured cases on GaN and SiC, ten of this method's conduction edges were within about 0.8 eV, as often high as low. MgO's was about 3 eV too low, and that of an oxide of Al and Ti 1.5 eV too high. So a change in the barrier for electrons between insulators was no better than predicting none.", "caveats": ["By our own rule, a cell is partly crystallised if its cations' strongest Bragg peak is over half a perfect crystal's. Glassy ones have 0.15 to 0.4 of it, and some lie between.", "The hybrid's gaps of these glasses can miss those of real films by about 2 eV either way. Silica's is 9.9 eV against a measured 8.9 (Afanas'ev and Stesmans, 2000), and MgO's barriers on GaN are 2.3 eV for holes and 0.1 for electrons, against a measured 1.2 and 2.8 (Supardan and colleagues, 2019)."], "quench_ps": 13.8, "partly_crystallised": false, "density_g_cm3": 6.001, "optical_permittivity_zz": 3.851, "gap_ev": {"r2scan": 4.069, "hse06": 5.139, "dielectric_dependent_pbe0": 5.997, "dielectric_dependent_pbe0_with_vibrations": 5.398}, "cations": {"Ta": {"anions_around": 5.625, "median_bond_angstrom": 1.968}, "Zr": {"anions_around": 6.125, "median_bond_angstrom": 2.122}}, "largest_force_left_ev_angstrom": 0.042, "structure_from_learned_potential": {"lattice_angstrom": [[11.621, 0.0, 0.0], [0.0, 11.621, 0.0], [0.0, 0.0, 11.621]], "sites_fractional": [["Ta", 0.0486, 0.5828, 0.488], ["Ta", 0.9157, 0.1675, 0.3931], ["O", 0.4554, 0.0082, 0.5686], ["O", 0.8842, 0.9792, 0.602], ["O", 0.183, 0.9639, 0.6254], ["O", 0.7048, 0.5701, 0.5983], ["O", 0.4028, 0.7999, 0.1655], ["Zr", 0.0143, 0.8535, 0.1315], ["O", 0.0381, 0.7047, 0.0518], ["O", 0.3071, 0.1726, 0.9618], ["Ta", 0.5137, 0.9107, 0.1283], ["O", 0.8114, 0.206, 0.2744], ["O", 0.1892, 0.8196, 0.4477], ["Zr", 0.4449, 0.6622, 0.0509], ["Ta", 0.1881, 0.8013, 0.609], ["Ta", 0.2194, 0.2807, 0.8734], ["O", 0.6795, 0.1228, 0.7281], ["O", 0.2939, 0.6212, 0.1777], ["O", 0.9274, 0.7573, 0.2514], ["O", 0.0948, 0.3767, 0.77], ["O", 0.5763, 0.5814, 0.951], ["Ta", 0.2961, 0.5192, 0.5018], ["Zr", 0.8398, 0.1353, 0.6616], ["O", 0.0295, 0.2688, 0.3406], ["Zr", 0.5192, 0.4022, 0.9413], ["O", 0.9984, 0.0135, 0.0603], ["O", 0.1334, 0.4314, 0.5059], ["Zr", 0.9257, 0.8797, 0.4744], ["O", 0.6366, 0.2984, 0.1981], ["O", 0.3942, 0.016, 0.0769], ["O", 0.705, 0.4083, 0.0056], ["O", 0.1823, 0.5586, 0.9606], ["O", 0.0146, 0.7375, 0.5512], ["O", 0.1592, 0.8773, 0.9954], ["Zr", 0.1304, 0.2879, 0.6015], ["O", 0.7568, 0.746, 0.8895], ["Zr", 0.9412, 0.576, 0.1818], ["Zr", 0.4633, 0.0923, 0.9239], ["O", 0.9547, 0.5703, 0.3656], ["O", 0.855, 0.4249, 0.201], ["O", 0.4045, 0.8382, 0.3769], ["O", 0.1642, 0.7934, 0.7753], ["Zr", 0.0924, 0.2873, 0.1816], ["Zr", 0.7524, 0.5798, 0.9637], ["O", 0.1619, 0.1316, 0.1752], ["O", 0.5831, 0.3943, 0.7779], ["O", 0.9301, 0.5045, 0.0062], ["Zr", 0.7435, 0.785, 0.2462], ["O", 0.1013, 0.1497, 0.9293], ["O", 0.5927, 0.7662, 0.5324], ["O", 0.2187, 0.1969, 0.7266], ["O", 0.7855, 0.642, 0.1191], ["O", 0.7849, 0.835, 0.4077], ["Ta", 0.5864, 0.2527, 0.7008], ["O", 0.2034, 0.6204, 0.6008], ["Ta", 0.8059, 0.4704, 0.6644], ["Zr", 0.3219, 0.0542, 0.6774], ["O", 0.1353, 0.3671, 0.9916], ["O", 0.159, 0.8618, 0.2217], ["O", 0.3422, 0.406, 0.3783], ["Zr", 0.6046, 0.5962, 0.4537], ["O", 0.5918, 0.7794, 0.0629], ["O", 0.9184, 0.1831, 0.8056], ["Ta", 0.1651, 0.7309, 0.9217], ["O", 0.4845, 0.2053, 0.3549], ["O", 0.7734, 0.1769, 0.4833], ["O", 0.0944, 0.483, 0.1822], ["O", 0.4314, 0.6025, 0.4769], ["O", 0.263, 0.3397, 0.1708], ["Ta", 0.3884, 0.2787, 0.4614], ["Zr", 0.2653, 0.7594, 0.2992], ["Zr", 0.1984, 0.048, 0.0382], ["O", 0.6402, 0.6637, 0.3057], ["O", 0.3386, 0.3914, 0.595], ["O", 0.9621, 0.0162, 0.3677], ["O", 0.3475, 0.3735, 0.8691], ["O", 0.8402, 0.9849, 0.8908], ["O", 0.3582, 0.9883, 0.8241], ["O", 0.3308, 0.7167, 0.9414], ["O", 0.6381, 0.4283, 0.4111], ["O", 0.2589, 0.1931, 0.5077], ["O", 0.9538, 0.254, 0.0776], ["Ta", 0.04, 0.4898, 0.8895], ["Ta", 0.7386, 0.8865, 0.9606], ["Ta", 0.7761, 0.307, 0.1188], ["O", 0.9844, 0.2073, 0.5582], ["O", 0.9447, 0.4957, 0.5916], ["O", 0.5402, 0.2369, 0.9641], ["O", 0.191, 0.6044, 0.3852], ["O", 0.7777, 0.17, 0.0172], ["O", 0.8426, 0.5068, 0.8148], ["O", 0.5383, 0.2735, 0.5488], ["Ta", 0.463, 0.8531, 0.522], ["Ta", 0.9266, 0.1272, 0.9607], ["O", 0.0422, 0.6331, 0.829], ["O", 0.5935, 0.9755, 0.9786], ["Ta", 0.2435, 0.4819, 0.1055], ["O", 0.7611, 0.3162, 0.6564], ["Zr", 0.6491, 0.2668, 0.3673], ["O", 0.8153, 0.877, 0.0993], ["O", 0.4098, 0.4876, 0.0562], ["O", 0.3533, 0.7962, 0.6251], ["O", 0.6201, 0.9269, 0.2436], ["O", 0.4534, 0.1765, 0.7525]]}, "structure_after_r2scan": {"lattice_angstrom": [[11.224, 0.204, 0.001], [0.204, 11.846, -0.373], [0.001, -0.373, 11.476]], "sites_fractional": [["Ta", 0.0189, 0.5781, 0.5222], ["Ta", 0.9359, 0.1562, 0.3905], ["O", 0.4435, 0.9935, 0.5474], ["O", 0.9203, 0.982, 0.5774], ["O", 0.177, 0.9534, 0.6158], ["O", 0.6717, 0.5864, 0.6557], ["O", 0.3941, 0.8122, 0.1535], ["Zr", 0.0139, 0.874, 0.1408], ["O", 0.035, 0.7172, 0.0585], ["O", 0.3106, 0.1695, 0.9486], ["Ta", 0.5079, 0.9167, 0.1215], ["O", 0.8203, 0.2183, 0.2842], ["O", 0.149, 0.8016, 0.4346], ["Zr", 0.4378, 0.6722, 0.034], ["Ta", 0.1716, 0.7943, 0.6082], ["Ta", 0.2033, 0.2741, 0.875], ["O", 0.6794, 0.1003, 0.7147], ["O", 0.2818, 0.6373, 0.1362], ["O", 0.936, 0.7714, 0.2637], ["O", 0.0957, 0.3805, 0.7566], ["O", 0.5757, 0.5806, 0.9342], ["Ta", 0.2939, 0.5102, 0.4779], ["Zr", 0.8489, 0.1224, 0.6544], ["O", 0.0442, 0.2622, 0.3443], ["Zr", 0.5337, 0.4101, 0.942], ["O", 0.999, 0.0286, 0.0709], ["O", 0.1184, 0.438, 0.4923], ["Zr", 0.9527, 0.8677, 0.4468], ["O", 0.6499, 0.3455, 0.2458], ["O", 0.391, 0.0244, 0.068], ["O", 0.6993, 0.4146, 0.0265], ["O", 0.1696, 0.5601, 0.9409], ["O", 0.9975, 0.7403, 0.5741], ["O", 0.1513, 0.8806, 0.9929], ["Zr", 0.1407, 0.2979, 0.5915], ["O", 0.7756, 0.7384, 0.896], ["Zr", 0.953, 0.5942, 0.186], ["Zr", 0.4638, 0.0858, 0.9013], ["O", 0.9651, 0.5885, 0.3753], ["O", 0.8864, 0.4322, 0.2091], ["O", 0.4085, 0.7943, 0.3733], ["O", 0.1459, 0.7935, 0.7706], ["Zr", 0.0885, 0.3171, 0.1874], ["Zr", 0.7553, 0.5866, 0.9676], ["O", 0.1688, 0.1586, 0.1704], ["O", 0.6028, 0.4043, 0.7726], ["O", 0.9275, 0.5221, 0.0108], ["Zr", 0.7359, 0.7865, 0.2646], ["O", 0.0984, 0.154, 0.9316], ["O", 0.5985, 0.7638, 0.5495], ["O", 0.2032, 0.1939, 0.7225], ["O", 0.7814, 0.6488, 0.132], ["O", 0.7849, 0.8457, 0.4186], ["Ta", 0.5926, 0.2395, 0.7213], ["O", 0.1876, 0.616, 0.5837], ["Ta", 0.7575, 0.4541, 0.6696], ["Zr", 0.3121, 0.0537, 0.6596], ["O", 0.1087, 0.375, 0.978], ["O", 0.1658, 0.8814, 0.2224], ["O", 0.3427, 0.376, 0.3747], ["Zr", 0.6195, 0.5954, 0.4837], ["O", 0.5866, 0.7865, 0.0418], ["O", 0.9081, 0.1732, 0.8136], ["Ta", 0.1503, 0.7312, 0.9182], ["O", 0.5115, 0.198, 0.3619], ["O", 0.7837, 0.1558, 0.478], ["O", 0.1086, 0.5002, 0.1717], ["O", 0.4486, 0.5631, 0.4988], ["O", 0.2649, 0.3487, 0.1467], ["Ta", 0.3957, 0.2613, 0.4687], ["Zr", 0.2604, 0.7539, 0.2844], ["Zr", 0.1987, 0.0556, 0.0429], ["O", 0.6584, 0.6578, 0.3335], ["O", 0.3132, 0.3747, 0.59], ["O", 0.9726, 0.0065, 0.3369], ["O", 0.3306, 0.3803, 0.9105], ["O", 0.8425, 0.9813, 0.9039], ["O", 0.3741, 0.9799, 0.8008], ["O", 0.3229, 0.713, 0.917], ["O", 0.6994, 0.4293, 0.4906], ["O", 0.2675, 0.1709, 0.5063], ["O", 0.9527, 0.2596, 0.0847], ["Ta", 0.0192, 0.495, 0.8722], ["Ta", 0.7426, 0.8814, 0.9657], ["Ta", 0.7814, 0.3228, 0.1438], ["O", 0.9929, 0.2033, 0.5534], ["O", 0.9066, 0.4999, 0.6019], ["O", 0.5597, 0.238, 0.897], ["O", 0.247, 0.5971, 0.3584], ["O", 0.7659, 0.1831, 0.0372], ["O", 0.8403, 0.4835, 0.8177], ["O", 0.5415, 0.2782, 0.5633], ["Ta", 0.4582, 0.8371, 0.521], ["Ta", 0.9158, 0.1308, 0.9697], ["O", 0.0203, 0.6389, 0.8234], ["O", 0.5962, 0.981, 0.9781], ["Ta", 0.2546, 0.4786, 0.0686], ["O", 0.7582, 0.2894, 0.6639], ["Zr", 0.6689, 0.2718, 0.3994], ["O", 0.8095, 0.8816, 0.1117], ["O", 0.4316, 0.4999, 0.0681], ["O", 0.3441, 0.7777, 0.6144], ["O", 0.6032, 0.9211, 0.2514], ["O", 0.4408, 0.1687, 0.729]]}, "run_times": ["r²SCAN and HSE06 on the channel's crystal in our DFT code (4 atoms): 11 s on 16 vCPUs (Intel Xeon).", "melt, quench and vibrations of the glass with PET-MAD, 6 runs (104 atoms): 978 to 2,252 s each on 4 vCPUs (AMD EPYC, Intel Xeon).", "r²SCAN relaxation of the glass in our DFT code, 6 runs (104 atoms): 138 to 628 s each on 16 vCPUs (AMD EPYC, Intel Xeon).", "levels of the glass in our DFT code, once with HSE06 and twice with dielectric-dependent PBE0, 6 runs (104 atoms): 210 to 450 s each on 16 vCPUs (AMD EPYC).", "melt and quench of the insulator on the channel with PET-MAD, 10 runs (281 atoms): 1,207 to 1,515 s each on 16 vCPUs (AMD EPYC).", "r²SCAN relaxation of the stack in our DFT code, 10 runs (371 atoms): 382 to 901 s each on 16 vCPUs (AMD EPYC, Intel Xeon)."]}